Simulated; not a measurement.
{"material": "amorphous P₂Zr₂O₉ on Si", "family": "amorphous insulators on silicon, germanium and other cubic channels", "design": {"channel": "Si", "host": "P", "guest": "Zr", "share": 0.5, "nitrogen": 0}, "what": "one cell of amorphous P₂Zr₂O₉", "formula": "Zr16O72P16", "method": "Quenched from the melt with the learned potential PET-MAD, which also gave the vibrations, and relaxed with its cell in r²SCAN (our DFT code). The gap with vibrations is from one snapshot, so its difference from the gap at rest is noisy. A gap is at Γ. It passes over one filled level for every 20 anions, and up to as many empty ones that are spread over fewer than ten atoms. The optical permittivity is from r²SCAN in VASP.", "check_against_measurements": {"summary": "This method failed its check, against internal photoemission from one group on 12 channels and photoemission from seven groups on silicon. Between channels, a change in the insulator's conduction edge over the channel's valence edge was 0.68 eV off (root mean square), where 0.5 was allowed and predicting no change gives 0.70. A change of insulator was 0.69 eV off for electrons, against 0.64, and 0.87 for holes, against 0.92. Without silica, both were about twice as far off as predicting no change. Against internal photoemission, the conduction edges of insulators other than silica lay 0.5 eV too low on silicon, on average, and 0.5 eV too high on germanium. Barriers for holes were 0.7 eV too high on average, and Al₂O₃'s and HfO₂'s on silicon 0.9 to 2.3 eV too high. Nine of the alloy channels weren't compared, SiGe among them. The channel's gap, which the barrier for electrons subtracts, is unchecked, as are the density, the permittivity and the bonds.", "properties": {}}, "caveats": ["By our own rule, a cell is partly crystallised if its cations' strongest Bragg peak is over half a perfect crystal's. Glassy ones have 0.15 to 0.4 of it, and some lie between.", "The hybrid's gaps of these glasses can miss those of real films by about 2 eV either way. Silica's is 9.9 eV against a measured 8.9 (Afanas'ev and Stesmans, 2000)."], "quench_ps": 13.8, "partly_crystallised": false, "density_g_cm3": 3.435, "optical_permittivity_zz": 3.024, "gap_ev": {"r2scan": 4.806, "hse06": 5.918, "dielectric_dependent_pbe0": 7.514, "dielectric_dependent_pbe0_with_vibrations": 7.051}, "cations": {"P": {"anions_around": 4.0, "median_bond_angstrom": 1.53}, "Zr": {"anions_around": 6.062, "median_bond_angstrom": 2.1}}, "largest_force_left_ev_angstrom": 0.043, "structure_from_learned_potential": {"lattice_angstrom": [[11.479, 0.0, 0.0], [0.0, 11.479, 0.0], [0.0, 0.0, 11.479]], "sites_fractional": [["P", 0.2771, 0.8258, 0.4456], ["P", 0.1826, 0.9802, 0.6299], ["O", 0.797, 0.3325, 0.7626], ["O", 0.8483, 0.94, 0.629], ["O", 0.7937, 0.4797, 0.9696], ["O", 0.4862, 0.9591, 0.634], ["O", 0.9206, 0.2905, 0.366], ["Zr", 0.643, 0.5106, 0.3247], ["O", 0.3906, 0.5111, 0.529], ["O", 0.7967, 0.4462, 0.2708], ["P", 0.2257, 0.3202, 0.3496], ["O", 0.0939, 0.3198, 0.6766], ["O", 0.0496, 0.5957, 0.1687], ["Zr", 0.3592, 0.1286, 0.6837], ["P", 0.4806, 0.2439, 0.0705], ["P", 0.8327, 0.0334, 0.5354], ["O", 0.8445, 0.7533, 0.821], ["O", 0.0081, 0.9745, 0.9466], ["O", 0.6718, 0.6815, 0.2889], ["O", 0.484, 0.5238, 0.2602], ["O", 0.4644, 0.1633, 0.536], ["P", 0.6683, 0.5156, 0.9412], ["Zr", 0.528, 0.0038, 0.4742], ["O", 0.183, 0.5848, 0.5034], ["Zr", 0.7191, 0.4462, 0.641], ["O", 0.7021, 0.042, 0.5018], ["O", 0.0593, 0.9899, 0.6727], ["Zr", 0.637, 0.2405, 0.8094], ["O", 0.9008, 0.0097, 0.4201], ["O", 0.5899, 0.2459, 0.1564], ["O", 0.1897, 0.2486, 0.2443], ["O", 0.245, 0.2198, 0.8013], ["O", 0.275, 0.7636, 0.87], ["O", 0.7869, 0.9649, 0.8737], ["Zr", 0.0964, 0.2672, 0.0878], ["O", 0.5761, 0.8507, 0.1813], ["Zr", 0.8682, 0.0205, 0.2449], ["Zr", 0.1377, 0.595, 0.3274], ["O", 0.1399, 0.3055, 0.4491], ["O", 0.4244, 0.1239, 0.0835], ["O", 0.4197, 0.6584, 0.9959], ["O", 0.7557, 0.1736, 0.9463], ["Zr", 0.9482, 0.9, 0.7848], ["Zr", 0.9814, 0.2932, 0.537], ["O", 0.8678, 0.4177, 0.5614], ["O", 0.0258, 0.2985, 0.9356], ["O", 0.2271, 0.4509, 0.3104], ["Zr", 0.1483, 0.6336, 0.7979], ["O", 0.7724, 0.8728, 0.2756], ["O", 0.7791, 0.0029, 0.0909], ["O", 0.1573, 0.0924, 0.0564], ["O", 0.6199, 0.4825, 0.4898], ["O", 0.6853, 0.0988, 0.7296], ["P", 0.2182, 0.3309, 0.7315], ["O", 0.7458, 0.1571, 0.2749], ["P", 0.7438, 0.0444, 0.9714], ["Zr", 0.4686, 0.342, 0.5143], ["O", 0.5979, 0.301, 0.3633], ["O", 0.2198, 0.0839, 0.5569], ["O", 0.3382, 0.8489, 0.071], ["Zr", 0.4795, 0.9535, 0.0784], ["O", 0.6076, 0.0171, 0.9678], ["O", 0.5395, 0.0928, 0.3057], ["P", 0.7267, 0.7074, 0.7895], ["O", 0.6218, 0.4507, 0.8356], ["O", 0.3545, 0.7221, 0.4963], ["O", 0.0024, 0.5333, 0.7911], ["O", 0.271, 0.973, 0.7288], ["O", 0.9749, 0.3688, 0.1737], ["P", 0.3035, 0.6051, 0.5573], ["Zr", 0.4141, 0.5197, 0.1101], ["Zr", 0.5869, 0.9696, 0.7764], ["O", 0.2578, 0.6113, 0.1584], ["O", 0.0167, 0.9431, 0.1666], ["O", 0.483, 0.1218, 0.8013], ["O", 0.351, 0.297, 0.3854], ["O", 0.5914, 0.851, 0.3976], ["O", 0.1994, 0.7695, 0.3543], ["O", 0.3597, 0.9206, 0.4112], ["O", 0.1924, 0.8647, 0.5481], ["O", 0.5848, 0.3258, 0.6525], ["O", 0.1779, 0.4374, 0.0644], ["P", 0.6201, 0.1958, 0.2827], ["P", 0.9215, 0.4003, 0.2909], ["P", 0.1494, 0.5661, 0.0858], ["O", 0.3969, 0.341, 0.1052], ["O", 0.7381, 0.6111, 0.6982], ["O", 0.4706, 0.861, 0.9172], ["O", 0.0597, 0.774, 0.7611], ["O", 0.2273, 0.4457, 0.7939], ["O", 0.1309, 0.6296, 0.9737], ["O", 0.6409, 0.7977, 0.7491], ["P", 0.3683, 0.7769, 0.9579], ["P", 0.6539, 0.8144, 0.2874], ["O", 0.5322, 0.2729, 0.9551], ["O", 0.9904, 0.4965, 0.3579], ["P", 0.0408, 0.0279, 0.0639], ["O", 0.9616, 0.1337, 0.1118], ["Zr", 0.9217, 0.4066, 0.8621], ["O", 0.6717, 0.6505, 0.9052], ["O", 0.2906, 0.6361, 0.683], ["O", 0.3195, 0.3135, 0.6355], ["O", 0.5909, 0.5077, 0.0488], ["O", 0.8825, 0.1525, 0.5765]]}, "structure_after_r2scan": {"lattice_angstrom": [[11.224, 0.129, 0.214], [0.129, 11.249, 0.015], [0.214, 0.015, 11.901]], "sites_fractional": [["P", 0.2563, 0.8462, 0.4476], ["P", 0.1457, 0.0155, 0.6035], ["O", 0.8019, 0.317, 0.7596], ["O", 0.8605, 0.927, 0.6195], ["O", 0.7951, 0.4613, 0.9487], ["O", 0.4927, 0.9678, 0.6465], ["O", 0.9391, 0.2895, 0.3685], ["Zr", 0.6392, 0.5023, 0.3345], ["O", 0.3816, 0.5236, 0.5122], ["O", 0.7972, 0.4381, 0.2812], ["P", 0.2362, 0.3375, 0.3493], ["O", 0.0857, 0.3244, 0.6927], ["O", 0.047, 0.6056, 0.1669], ["Zr", 0.3793, 0.1367, 0.6921], ["P", 0.4898, 0.2341, 0.0837], ["P", 0.8354, 0.0206, 0.5294], ["O", 0.8468, 0.7444, 0.7969], ["O", 0.0079, 0.9862, 0.9481], ["O", 0.6747, 0.6742, 0.2975], ["O", 0.4914, 0.5186, 0.2515], ["O", 0.4567, 0.1638, 0.5343], ["P", 0.667, 0.5034, 0.9296], ["Zr", 0.5237, 0.9987, 0.4821], ["O", 0.1678, 0.5984, 0.49], ["Zr", 0.7213, 0.4267, 0.638], ["O", 0.7005, 0.0251, 0.5057], ["O", 0.0515, 0.0149, 0.6967], ["Zr", 0.6456, 0.2321, 0.8184], ["O", 0.9031, 0.995, 0.414], ["O", 0.5944, 0.2406, 0.1699], ["O", 0.1957, 0.2601, 0.2538], ["O", 0.246, 0.2157, 0.8], ["O", 0.2934, 0.7656, 0.8526], ["O", 0.7855, 0.9384, 0.8897], ["Zr", 0.108, 0.2736, 0.0959], ["O", 0.5696, 0.8383, 0.1874], ["Zr", 0.8732, 0.013, 0.2449], ["Zr", 0.135, 0.6109, 0.3199], ["O", 0.1507, 0.3399, 0.4517], ["O", 0.4308, 0.1137, 0.1025], ["O", 0.4118, 0.6468, 0.9895], ["O", 0.7698, 0.1588, 0.9428], ["Zr", 0.9443, 0.9023, 0.7865], ["Zr", 0.9991, 0.2747, 0.5314], ["O", 0.8759, 0.4015, 0.5632], ["O", 0.0396, 0.3123, 0.9512], ["O", 0.2415, 0.4678, 0.3017], ["Zr", 0.15, 0.6352, 0.8076], ["O", 0.765, 0.8719, 0.2781], ["O", 0.7813, 0.9981, 0.096], ["O", 0.1651, 0.0954, 0.0548], ["O", 0.6132, 0.4742, 0.4984], ["O", 0.697, 0.0832, 0.7422], ["P", 0.215, 0.3322, 0.7388], ["O", 0.7549, 0.1554, 0.2821], ["P", 0.7473, 0.0319, 0.979], ["Zr", 0.4666, 0.3477, 0.5198], ["O", 0.6019, 0.301, 0.3692], ["O", 0.1264, 0.1194, 0.5263], ["O", 0.3309, 0.8472, 0.0548], ["Zr", 0.4792, 0.9403, 0.0801], ["O", 0.6082, 0.0135, 0.9764], ["O", 0.5455, 0.0893, 0.3215], ["P", 0.728, 0.6943, 0.7751], ["O", 0.6159, 0.4368, 0.8311], ["O", 0.3294, 0.7441, 0.5095], ["O", 0.0014, 0.5417, 0.8014], ["O", 0.2667, 0.0085, 0.6562], ["O", 0.9837, 0.375, 0.1804], ["P", 0.2854, 0.6132, 0.5476], ["Zr", 0.4093, 0.5147, 0.1131], ["Zr", 0.5904, 0.9577, 0.7851], ["O", 0.2575, 0.635, 0.1625], ["O", 0.0237, 0.9397, 0.1572], ["O", 0.4854, 0.1171, 0.8155], ["O", 0.3622, 0.3077, 0.3847], ["O", 0.576, 0.844, 0.3966], ["O", 0.1957, 0.788, 0.3509], ["O", 0.3448, 0.9416, 0.4244], ["O", 0.1495, 0.8938, 0.5294], ["O", 0.58, 0.3083, 0.6566], ["O", 0.2018, 0.4543, 0.0709], ["P", 0.6247, 0.1927, 0.2921], ["P", 0.9289, 0.4018, 0.2968], ["P", 0.1555, 0.584, 0.0889], ["O", 0.3983, 0.3324, 0.1108], ["O", 0.7404, 0.5937, 0.69], ["O", 0.4868, 0.8483, 0.9207], ["O", 0.0691, 0.7848, 0.7703], ["O", 0.2257, 0.443, 0.807], ["O", 0.1397, 0.6466, 0.9793], ["O", 0.6379, 0.7859, 0.7363], ["P", 0.373, 0.7706, 0.949], ["P", 0.6475, 0.808, 0.2911], ["O", 0.5481, 0.2565, 0.9716], ["O", 0.9892, 0.507, 0.3539], ["P", 0.0445, 0.0326, 0.0611], ["O", 0.9661, 0.1391, 0.1181], ["Zr", 0.9384, 0.3915, 0.8449], ["O", 0.6734, 0.6401, 0.8905], ["O", 0.2677, 0.6228, 0.672], ["O", 0.3158, 0.3216, 0.6399], ["O", 0.5876, 0.5001, 0.0356], ["O", 0.8757, 0.145, 0.5635]]}, "run_times": ["r²SCAN and HSE06 on the channel's crystal in our DFT code (8 atoms): 26 s on 16 vCPUs (Intel Xeon).", "melt, quench and vibrations of the glass with PET-MAD, 6 runs (104 atoms): 822 to 900 s each on 4 vCPUs (Intel Xeon).", "r²SCAN relaxation of the glass in our DFT code, 6 runs (104 atoms): 122 to 902 s each on 16 vCPUs (AMD EPYC, Intel Xeon).", "levels of the glass in our DFT code, once with HSE06 and twice with dielectric-dependent PBE0, 6 runs (104 atoms): 188 to 591 s each on 16 vCPUs (AMD EPYC, Intel Xeon).", "melt and quench of the insulator on the channel with PET-MAD, 10 runs (221 atoms): 608 to 1,240 s each on 16 vCPUs (AMD EPYC, Intel Xeon).", "r²SCAN relaxation of the stack in our DFT code, 10 runs (221 atoms): 130 to 341 s each on 16 vCPUs (AMD EPYC, Intel Xeon)."]}